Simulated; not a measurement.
{"material": "amorphous Sc₀.₈Ca₀.₂O₁.₄ on In₂AsP", "family": "amorphous insulators on silicon, germanium and other cubic channels", "design": {"channel": "In2AsP", "host": "Sc", "guest": "Ca", "share": 0.2, "nitrogen": 0}, "what": "one cell of amorphous Sc₀.₈Ca₀.₂O₁.₄", "formula": "Ca9Sc36O63", "method": "Quenched from the melt with the learned potential PET-MAD, which also gave the vibrations, and relaxed with its cell in r²SCAN (our DFT code). The gap with vibrations is from one snapshot, so its difference from the gap at rest is noisy. A gap is at Γ. It passes over one filled level for every 20 anions, and up to as many empty ones that are spread over fewer than ten atoms. Our DFT code is version 0.2.0, and VASP is version 6.6.1, in our patched build r10. PET-MAD gives forces in two ways, as the gradient of its energy and by a quicker direct prediction, which needn't agree with it. This cell was quenched with the gradient, and the glasses in the method's own check against measurements with the direct forces. The optical permittivity is from r²SCAN in VASP.", "check_against_measurements": {"summary": "This method failed its check, against internal photoemission from one group on 12 channels and photoemission from seven groups on silicon. Between channels, a change in the insulator's conduction edge over the channel's valence edge was 0.68 eV off (root mean square), where 0.5 was allowed and predicting no change gives 0.70. A change of insulator was 0.69 eV off for electrons, against 0.64, and 0.87 for holes, against 0.92. Without silica, both were about twice as far off as predicting no change. Against internal photoemission, the conduction edges of insulators other than silica lay 0.5 eV too low on silicon, on average, and 0.5 eV too high on germanium. Barriers for holes were 0.7 eV too high on average, and Al₂O₃'s and HfO₂'s on silicon 0.9 to 2.3 eV too high. Nine of the alloy channels weren't compared, SiGe among them. The channel's gap, which the barrier for electrons subtracts, is unchecked, as are the density, the permittivity and the bonds.", "properties": {}}, "caveats": ["By our own rule, a cell is partly crystallised if its cations' strongest Bragg peak is over half a perfect crystal's. Glassy ones have 0.15 to 0.4 of it, and some lie between.", "The hybrid's gaps of these glasses can miss those of real films by about 2 eV either way. Silica's is 9.9 eV against a measured 8.9 (Afanas'ev and Stesmans, 2000)."], "quench_ps": 14.1, "partly_crystallised": false, "density_g_cm3": 3.501, "optical_permittivity_zz": 3.912, "gap_ev": {"r2scan": 4.165, "hse06": 5.286, "dielectric_dependent_pbe0": 6.083, "dielectric_dependent_pbe0_with_vibrations": 5.779}, "cations": {"Ca": {"anions_around": 6.333, "median_bond_angstrom": 2.385}, "Sc": {"anions_around": 5.667, "median_bond_angstrom": 2.101}}, "largest_force_left_ev_angstrom": 0.056, "structure_from_learned_potential": {"lattice_angstrom": [[11.244, 0.0, 0.0], [0.0, 11.244, 0.0], [0.0, 0.0, 11.244]], "sites_fractional": [["O", 0.4577, 0.7965, 0.5483], ["O", 0.3316, 0.6442, 0.3741], ["O", 0.3583, 0.504, 0.9077], ["Sc", 0.5674, 0.7628, 0.4103], ["O", 0.4999, 0.3973, 0.2286], ["O", 0.2759, 0.3767, 0.5962], ["Sc", 0.9625, 0.1004, 0.476], ["Sc", 0.9676, 0.7182, 0.1127], ["Sc", 0.5515, 0.1057, 0.7956], ["O", 0.2392, 0.9153, 0.5636], ["Sc", 0.7916, 0.6859, 0.9001], ["O", 0.2993, 0.3186, 0.0482], ["O", 0.1373, 0.4884, 0.4412], ["Sc", 0.9495, 0.7545, 0.3892], ["Sc", 0.2628, 0.1691, 0.736], ["O", 0.1391, 0.2967, 0.8049], ["Sc", 0.0641, 0.635, 0.7298], ["Sc", 0.4608, 0.3079, 0.5982], ["O", 0.1017, 0.0377, 0.3841], ["O", 0.4878, 0.1662, 0.9575], ["Ca", 0.7509, 0.2515, 0.5489], ["Sc", 0.7821, 0.9564, 0.3186], ["Sc", 0.2511, 0.0774, 0.4807], ["Sc", 0.1511, 0.3149, 0.476], ["O", 0.9049, 0.805, 0.9629], ["O", 0.3845, 0.3026, 0.7802], ["Sc", 0.1551, 0.6002, 0.3019], ["O", 0.1715, 0.0769, 0.8749], ["O", 0.5934, 0.4414, 0.9608], ["O", 0.9062, 0.9218, 0.4593], ["Ca", 0.9248, 0.4744, 0.4268], ["O", 0.8693, 0.572, 0.0304], ["O", 0.8721, 0.1137, 0.6401], ["O", 0.9794, 0.2803, 0.4138], ["Sc", 0.2619, 0.7807, 0.0859], ["O", 0.0603, 0.3948, 0.0655], ["Ca", 0.3142, 0.8262, 0.7318], ["O", 0.6589, 0.6038, 0.7787], ["O", 0.7719, 0.4538, 0.5715], ["Ca", 0.056, 0.8687, 0.581], ["O", 0.6717, 0.6682, 0.5268], ["O", 0.6508, 0.6883, 0.0184], ["O", 0.1211, 0.5336, 0.8724], ["Sc", 0.9911, 0.1846, 0.7671], ["Sc", 0.1169, 0.0, 0.2108], ["Ca", 0.7008, 0.5101, 0.1337], ["Ca", 0.1245, 0.2141, 0.0219], ["O", 0.4165, 0.6712, 0.0859], ["O", 0.8917, 0.311, 0.843], ["O", 0.6563, 0.91, 0.4199], ["Sc", 0.4456, 0.3426, 0.9448], ["O", 0.9543, 0.6646, 0.5627], ["Sc", 0.2123, 0.4867, 0.0444], ["Sc", 0.8776, 0.2379, 0.2457], ["O", 0.5752, 0.2501, 0.4583], ["O", 0.4801, 0.4785, 0.5248], ["O", 0.4803, 0.7555, 0.8118], ["Sc", 0.3022, 0.8259, 0.4171], ["O", 0.9002, 0.5726, 0.79], ["O", 0.1453, 0.6492, 0.1164], ["O", 0.7548, 0.3939, 0.3187], ["O", 0.2607, 0.8624, 0.932], ["Sc", 0.3063, 0.5391, 0.5242], ["Ca", 0.8601, 0.9884, 0.0413], ["O", 0.9819, 0.1214, 0.1559], ["O", 0.6949, 0.0467, 0.9046], ["O", 0.2361, 0.6037, 0.6715], ["O", 0.3801, 0.9951, 0.3974], ["O", 0.9706, 0.6096, 0.2844], ["Sc", 0.6382, 0.5027, 0.4492], ["O", 0.6895, 0.9509, 0.153], ["Ca", 0.7116, 0.4016, 0.798], ["Sc", 0.3969, 0.9956, 0.2247], ["O", 0.0936, 0.8018, 0.7608], ["O", 0.386, 0.0321, 0.7883], ["Sc", 0.3353, 0.0267, 0.9559], ["O", 0.078, 0.8816, 0.0808], ["O", 0.2552, 0.8739, 0.2375], ["O", 0.6193, 0.9751, 0.6849], ["Sc", 0.5665, 0.813, 0.1157], ["Sc", 0.0785, 0.9103, 0.9016], ["O", 0.4917, 0.1543, 0.2142], ["O", 0.4656, 0.9479, 0.0595], ["Sc", 0.5157, 0.6131, 0.912], ["O", 0.2609, 0.2391, 0.3669], ["Sc", 0.3465, 0.2919, 0.2187], ["O", 0.9432, 0.0288, 0.8528], ["O", 0.376, 0.152, 0.589], ["O", 0.2742, 0.4748, 0.2192], ["O", 0.7774, 0.8005, 0.7381], ["O", 0.1159, 0.159, 0.5995], ["Sc", 0.7983, 0.6237, 0.645], ["Sc", 0.5922, 0.7815, 0.6844], ["Sc", 0.4305, 0.5715, 0.2376], ["Sc", 0.6137, 0.2697, 0.285], ["O", 0.7273, 0.214, 0.1466], ["Ca", 0.5339, 0.0382, 0.512], ["O", 0.2567, 0.0873, 0.1315], ["Sc", 0.7877, 0.9799, 0.7574], ["O", 0.1237, 0.7584, 0.4045], ["O", 0.6001, 0.6093, 0.3017], ["O", 0.4802, 0.8247, 0.2674], ["Sc", 0.6084, 0.0941, 0.0686], ["Sc", 0.9675, 0.4534, 0.9263], ["O", 0.6097, 0.2519, 0.7023], ["Sc", 0.2509, 0.4392, 0.774], ["O", 0.8072, 0.13, 0.3689], ["O", 0.8902, 0.8318, 0.2344]]}, "structure_after_r2scan": {"lattice_angstrom": [[11.259, -0.172, 0.118], [-0.172, 11.19, 0.01], [0.118, 0.01, 11.25]], "sites_fractional": [["O", 0.4588, 0.7987, 0.5517], ["O", 0.331, 0.6454, 0.3745], ["O", 0.3555, 0.5043, 0.91], ["Sc", 0.5657, 0.7623, 0.4118], ["O", 0.4997, 0.3984, 0.2275], ["O", 0.2742, 0.3768, 0.5976], ["Sc", 0.9606, 0.0996, 0.4753], ["Sc", 0.9699, 0.7155, 0.1143], ["Sc", 0.5588, 0.1047, 0.7967], ["O", 0.2403, 0.9154, 0.5628], ["Sc", 0.7934, 0.6861, 0.901], ["O", 0.2958, 0.3167, 0.0477], ["O", 0.1376, 0.4901, 0.4449], ["Sc", 0.9493, 0.7549, 0.3897], ["Sc", 0.262, 0.1673, 0.7367], ["O", 0.1372, 0.2924, 0.8057], ["Sc", 0.0636, 0.6327, 0.7286], ["Sc", 0.4605, 0.3085, 0.5967], ["O", 0.1011, 0.0357, 0.3848], ["O", 0.4919, 0.1675, 0.9565], ["Ca", 0.7486, 0.2512, 0.5453], ["Sc", 0.7833, 0.9556, 0.3188], ["Sc", 0.2496, 0.0791, 0.4789], ["Sc", 0.1499, 0.3155, 0.4777], ["O", 0.9101, 0.8048, 0.9627], ["O", 0.3818, 0.3045, 0.7793], ["Sc", 0.1555, 0.6008, 0.3036], ["O", 0.1802, 0.0734, 0.8803], ["O", 0.5911, 0.444, 0.9596], ["O", 0.9033, 0.9197, 0.4604], ["Ca", 0.925, 0.4738, 0.4296], ["O", 0.8674, 0.572, 0.032], ["O", 0.8682, 0.1163, 0.6394], ["O", 0.9788, 0.2813, 0.4139], ["Sc", 0.2644, 0.7795, 0.0831], ["O", 0.0538, 0.3876, 0.0657], ["Ca", 0.3164, 0.8241, 0.7289], ["O", 0.6572, 0.6072, 0.7779], ["O", 0.7691, 0.4562, 0.5729], ["Ca", 0.0555, 0.8693, 0.581], ["O", 0.6758, 0.6723, 0.525], ["O", 0.6514, 0.691, 0.0187], ["O", 0.1176, 0.5311, 0.8722], ["Sc", 0.9863, 0.1885, 0.7634], ["Sc", 0.117, 0.9946, 0.212], ["Ca", 0.6959, 0.5101, 0.1335], ["Ca", 0.1233, 0.2084, 0.021], ["O", 0.4184, 0.6726, 0.0875], ["O", 0.8864, 0.3126, 0.8397], ["O", 0.6525, 0.9137, 0.4194], ["Sc", 0.443, 0.3425, 0.9427], ["O", 0.9574, 0.6656, 0.5639], ["Sc", 0.2091, 0.4829, 0.0457], ["Sc", 0.882, 0.2379, 0.2434], ["O", 0.5734, 0.2477, 0.4583], ["O", 0.4804, 0.4799, 0.5214], ["O", 0.4794, 0.7542, 0.8116], ["Sc", 0.3021, 0.8272, 0.4136], ["O", 0.8964, 0.5705, 0.7905], ["O", 0.1457, 0.6455, 0.1167], ["O", 0.7519, 0.3983, 0.323], ["O", 0.2626, 0.8598, 0.9289], ["Sc", 0.3076, 0.5399, 0.5253], ["Ca", 0.8608, 0.9847, 0.0404], ["O", 0.9812, 0.1154, 0.1581], ["O", 0.6992, 0.0481, 0.9057], ["O", 0.2368, 0.6044, 0.6724], ["O", 0.3791, 0.9994, 0.3948], ["O", 0.9715, 0.6091, 0.2863], ["Sc", 0.6409, 0.5056, 0.4469], ["O", 0.6904, 0.954, 0.154], ["Ca", 0.7116, 0.4052, 0.7941], ["Sc", 0.397, 0.997, 0.2226], ["O", 0.0946, 0.8006, 0.7592], ["O", 0.3919, 0.0327, 0.7856], ["Sc", 0.3404, 0.0261, 0.9537], ["O", 0.0828, 0.8765, 0.0806], ["O", 0.2559, 0.8724, 0.2354], ["O", 0.624, 0.973, 0.6869], ["Sc", 0.5661, 0.8139, 0.1191], ["Sc", 0.0815, 0.9073, 0.901], ["O", 0.4919, 0.1573, 0.209], ["O", 0.4672, 0.9464, 0.0591], ["Sc", 0.5148, 0.615, 0.9139], ["O", 0.2615, 0.2424, 0.3688], ["Sc", 0.346, 0.2883, 0.2165], ["O", 0.9483, 0.0306, 0.8513], ["O", 0.3715, 0.1531, 0.5885], ["O", 0.2719, 0.4736, 0.2188], ["O", 0.782, 0.8016, 0.7384], ["O", 0.1129, 0.1582, 0.5986], ["Sc", 0.7984, 0.6273, 0.6453], ["Sc", 0.595, 0.7806, 0.6853], ["Sc", 0.4293, 0.5707, 0.238], ["Sc", 0.6119, 0.2717, 0.2855], ["O", 0.7303, 0.2188, 0.1487], ["Ca", 0.526, 0.0298, 0.5197], ["O", 0.2577, 0.0886, 0.1352], ["Sc", 0.7909, 0.9809, 0.7566], ["O", 0.1233, 0.7615, 0.4014], ["O", 0.5994, 0.6124, 0.3], ["O", 0.4774, 0.8265, 0.2718], ["Sc", 0.6128, 0.0973, 0.0681], ["Sc", 0.9629, 0.4519, 0.9289], ["O", 0.6078, 0.2532, 0.7005], ["Sc", 0.2493, 0.4397, 0.775], ["O", 0.8097, 0.129, 0.3682], ["O", 0.8918, 0.8304, 0.2343]]}, "run_times": ["r²SCAN and HSE06 on the channel's crystal in our DFT code (8 atoms): 118 s on 16 vCPUs (AMD EPYC).", "melt and quench of the insulator on the channel with PET-MAD, 10 runs (256 atoms): 795 to 1,354 s each on 16 vCPUs (Intel Xeon).", "r²SCAN relaxation of the stack in our DFT code, 10 runs (256 atoms): 349 to 762 s each on 16 vCPUs (Intel Xeon).", "melt, quench and vibrations of the glass with PET-MAD, on its energy's gradient, 6 runs (108 atoms): 4,487 to 4,565 s each on 4 vCPUs (AMD EPYC).", "r²SCAN relaxation of the glass in our DFT code, 6 runs (108 atoms): 86 to 330 s each on 16 vCPUs (AMD EPYC).", "levels of the glass in our DFT code, once with HSE06 and twice with dielectric-dependent PBE0, 6 runs (108 atoms): 200 to 431 s each on 16 vCPUs (AMD EPYC, Intel Xeon)."]}